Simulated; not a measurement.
{"subject": "A step of wet etching: the Si–N bond of SiF₃–NHSiH₃, attacked in water by HF₂⁻, with 4 further water molecules", "context": "The cluster is a free molecule that stands for one site of silicon nitride, with no lattice to hold it. The etchant is met in buffered and dilute HF. Clusters and etchants are crossed systematically, so this needn't be a workable etch, and one step's rate isn't a film's etch rate.", "cluster_smiles": "F[Si:1](F)(F)[NH:2][SiH3]", "etchant_smiles": "[F-:3].F", "numbered_atoms": "1 is the centre, 2 leaves it, and 3 or an atom like it attacks. Protons on N, O, S and halogens are free to move, so the names are of the starting forms.", "total_charge": -1, "method": {"search": "A learned potential (OrbMol-v2), with a correction for the solvent that we fitted to DFT, searched at random for the complexes, intermediates and saddles, with protons passing directly or by way of the other molecules. It kept only paths on which the named etchant breaks the named bond, though a water may bind the centre too, and which leave the cluster's other bonds whole. So an attack by another of the molecules, on another bond or on a capping group may be faster. Most of that search ran on a quicker network that we taught to copy the potential, which then refined the lowest. All structures are closed shells, so no path by way of radicals, or of the solid's own electrons and holes, was searched.", "structures_and_vibrations": "B3LYP-D4 in PySCF, in a C-PCM continuum of water with SMD's radii (but at least 2 Å for metals), then converged the lowest candidates, followed each saddle downhill to both its ends by relaxations in short steps, and gave the vibrations, by differences of its forces. Its basis is def2-SVP on H to F, and def2-TZVP on heavier atoms without the main groups' f functions, with diffuse functions on N, chalcogens and halogens. Every structure, vibration and energy here is from DFT or beyond. ", "energies": "Final energies are single points by PySCF, in the def2-TZVPD basis with density fitting, in SMD's continuum of water at 25 °C, with SMD18's radii for Br and I and at least 2 Å for each metal. Elements past Kr have def2's scalar-relativistic core potentials, and there is no other relativity, no spin–orbit coupling and no counterpoise correction. The second continuum is C-PCM, with 1.2 times the van der Waals radii (1.32 Å for H, and at least 2.4 Å for metals) and no surface tensions. The values in a vacuum are on the same structures. There most ions with two or more negative charges don't bind their last electrons, which only the basis holds in. CCSD(T) is a composite estimate of its basis limit in a vacuum, with ωB97M-V's solvation energy added: Hartree–Fock in quadruple zeta, MP2's correlation extrapolated from triple and quadruple zeta (both by PySCF), and Psi4's DLPNO-CCSD(T) less its local MP2 in triple zeta, with its normal cut-offs, but for a tight one on pairs and looser ones on triples. The bases are jun-cc-pV(n+d)Z for H, B to F and Al to Cl, cc-pwCVnZ for the d block, and aug-cc-pwCVnZ less its highest diffuse shell for the heavier p block, with core potentials from Cu on. The d block's outer cores and the heavier p block's d shells are correlated, and other cores are frozen. On 14 small reactions of ours, the local approximation was 0.014 eV (0.6% of their mean size) from canonical CCSD(T) on average, and at most 0.04 eV (3%), and bound every complex a little too weakly.", "charges_and_bond_orders": "Charges, Wiberg's bond orders (both in intrinsic atomic orbitals) and frontier levels are ωB97M-V's in SMD. Atoms are numbered by their lines in that point's own structure, and angles are in degrees.", "free_energies": "A free energy adds to each method's energy the zero-point and thermal terms of a rigid rotor and harmonic oscillator, with Grimme's free-rotor entropy for soft modes, at 1 mol/L. Each state is the lowest arrangement that was found for it, with no symmetry number or entropy of conformers, so values are for one bond. Changes of conformer and of hydrogen bonds, the moves of protons away from an intermediate's centre or within the reactants' and products' complexes, and a metal's uptake of water are all taken to be fast.", "barriers_and_rates": "The barrier is the largest rise in free energy along the path, from the separate reactants, their complex, or any intermediate that is reached before that rise's top. B3LYP-D4, with estimated thermal terms, judges which minima off the path are so reached. But where such a minimum seemed deep enough to raise the barrier, and its way in lay within about 30 kJ/mol of that top, ωB97M-V at 25 °C settles it for all methods. Every method's barrier is along the path that is lowest by ωB97M-V, which needn't be its own lowest. Rates are Eyring's, with no tunnelling or recrossing. The continuum is that of pure water at 25 °C at every temperature, which is a rough stand-in for a hot or concentrated bath, and its own entropy is counted in the energy. Bringing molecules together costs a gas's entropy here, so a barrier from the separate reactants probably grows too fast with temperature, by roughly 15 kJ/mol in 100 K, and these rates give no reliable activation energy. One sort of minimum off the path doesn't count towards the barrier: one with another of the molecules on its centre, if breaking the named bond from there was found to be clearly easier than returning to the path."}, "known_errors": "These calculations missed their check against measurements, in every method. On 31 measured rates of molecules in water, ωB97M-V's barriers are 13 kJ/mol (17%) off on average, which is over a hundredfold in rate. It orders 49 of 53 clearly different pairs of molecules' rates rightly, but its differences are about as far off as the measured ones are large. Against 19 etch rates of Si, Ge and their compounds, each taken as one site's barrier, it's 27 kJ/mol (30%) off, and orders only 16 of 21 clear pairs rightly, so it doesn't predict selectivities. Its 22 activation energies are 30 kJ/mol (51%) too low on average. No molecule tested an oxidation, fluoride's attack on Si, or any bond of Si or Ge but Si–O, and nothing tested HfO₂, ZrO₂, a low-k film or any III–V compound but AlN. For Si–N bonds, ωB97M-V's barriers are 38 kJ/mol (40%) too low on average against six etch rates of silicon nitride, and they wrongly make it faster than silica in dilute HF. In our own tests, three new searches in place of the one, with an earlier and less thorough way of following them up, moved 102 barriers by 4 kJ/mol (6%) on average, 13 of them by over 10, and by at most 26. Converging and vibrating the structures again in a triple-zeta basis on every atom moved 21 smaller cases' barriers by 1.2 kJ/mol (1.4%) on average, and by at most 4. The forces leave out the grid's response. Adding it, on a finer grid, moved 34 structures' free energies by 0.3 kJ/mol on average (0.4% of a typical barrier), and by at most 3.", "separate_reactants": {"about": "The zero of every level is the cluster alone at 1 mol/L, and the etchant together with its waters at 1 mol/L, each in the continuum. The etchant's waters are arranged as in a further search, for forms with fewer hydrogen bonds, whose softer vibrations lower the free energy. ", "cluster": {"centre": "Si2", "centre's_charge": 2.09, "centre's_neighbours": [{"atoms": "Si2–N5", "group": "NH(Si), which leaves", "length_ang": 1.665, "bond_order": 0.86, "charge": -1.22, "hydrogen_bonds_accepted": 0}, {"atoms": "Si2–F1", "group": "F", "length_ang": 1.595, "bond_order": 0.65, "charge": -0.57, "hydrogen_bonds_accepted": 0, "angle_from_the_leaving_atom": 115}, {"atoms": "Si2–F3", "group": "F", "length_ang": 1.59, "bond_order": 0.65, "charge": -0.57, "hydrogen_bonds_accepted": 0, "angle_from_the_leaving_atom": 111}, {"atoms": "Si2–F4", "group": "F", "length_ang": 1.592, "bond_order": 0.65, "charge": -0.57, "hydrogen_bonds_accepted": 0, "angle_from_the_leaving_atom": 113}], "highest_filled_eV": -10.574, "lowest_empty_eV": 0.729, "imaginary_modes_counted_as_real_per_cm": ["52i"]}, "etchant_with_its_waters": {"molecules": "HF₂⁻ + 4 H₂O", "highest_filled_eV": -11.241, "imaginary_modes_counted_as_real_per_cm": ["29i", "7i"]}}, "mechanism": "associative: the centre takes a new group, and the bond breaks afterwards", "lowest_path_found": [{"point": "the reactants' complex", "molecules": "Si₂H₄NF₃ + HF₂⁻ + 4 H₂O", "free_energy_at_25_C_kJ_per_mol": {"ωB97M-V": 33.3, "PBE0-D3(BJ)": 29.5, "r²SCAN-D4": 29.1, "LC-ωPBE-D3(BJ)": 34.5, "ωB97M-V in C-PCM": 30.7}, "energy_without_thermal_terms_by_ωB97M-V_kJ_per_mol": -32.2, "centre": "Si2", "centre's_charge": 2.07, "centre's_neighbours": [{"atoms": "Si2–N5", "group": "NH(Si), which leaves", "length_ang": 1.659, "bond_order": 0.88, "charge": -1.23, "hydrogen_bonds_accepted": 0}, {"atoms": "Si2–F1", "group": "F", "length_ang": 1.593, "bond_order": 0.65, "charge": -0.57, "hydrogen_bonds_accepted": 0, "angle_from_the_leaving_atom": 113}, {"atoms": "Si2–F3", "group": "F", "length_ang": 1.601, "bond_order": 0.64, "charge": -0.57, "hydrogen_bonds_accepted": 0, "angle_from_the_leaving_atom": 116}, {"atoms": "Si2–F4", "group": "F", "length_ang": 1.592, "bond_order": 0.66, "charge": -0.57, "hydrogen_bonds_accepted": 0, "angle_from_the_leaving_atom": 112}]}, {"point": "saddle 1", "what": "Between the two ends of its descents, Si2–F7 forms and H17 moves from F7 to F8.", "unstable_mode_per_cm": "100i", "that_mode_mostly_changes": ["Si2–F7"], "free_energy_at_25_C_kJ_per_mol": {"ωB97M-V": 31.1, "PBE0-D3(BJ)": 34.6, "r²SCAN-D4": 26.7, "LC-ωPBE-D3(BJ)": 36.4, "ωB97M-V in C-PCM": 31.6}, "energy_without_thermal_terms_by_ωB97M-V_kJ_per_mol": -35.3, "note": "By ωB97M-V, with the thermal terms, it lies under a neighbouring minimum, and so is no barrier from that side.", "centre": "Si2", "centre's_charge": 2.03, "centre's_neighbours": [{"atoms": "Si2–N5", "group": "NH(Si), which leaves", "length_ang": 1.677, "bond_order": 0.84, "charge": -1.21, "hydrogen_bonds_accepted": 0}, {"atoms": "Si2–F1", "group": "F", "length_ang": 1.622, "bond_order": 0.59, "charge": -0.59, "hydrogen_bonds_accepted": 0, "angle_from_the_leaving_atom": 102}, {"atoms": "Si2–F3", "group": "F", "length_ang": 1.598, "bond_order": 0.64, "charge": -0.57, "hydrogen_bonds_accepted": 0, "angle_from_the_leaving_atom": 121}, {"atoms": "Si2–F4", "group": "F", "length_ang": 1.598, "bond_order": 0.64, "charge": -0.57, "hydrogen_bonds_accepted": 0, "angle_from_the_leaving_atom": 120}, {"atoms": "Si2–F7", "group": "FH", "length_ang": 2.382, "bond_order": 0.15, "charge": -0.59, "hydrogen_bonds_accepted": 0, "angle_from_the_leaving_atom": 81}], "other_changing_bonds": [{"atoms": "F7–H17", "length_ang": 1.114, "bond_order": 0.43}, {"atoms": "F8–H17", "length_ang": 1.171, "bond_order": 0.38}]}, {"point": "intermediate 1", "what": "an adduct", "molecules": "Si₂H₄NF₄⁻ + HF + 4 H₂O", "free_energy_at_25_C_kJ_per_mol": {"ωB97M-V": -11.6, "PBE0-D3(BJ)": -12.3, "r²SCAN-D4": -19.5, "LC-ωPBE-D3(BJ)": -8.9, "ωB97M-V in C-PCM": -16.1}, "energy_without_thermal_terms_by_ωB97M-V_kJ_per_mol": -93.1, "centre": "Si2", "centre's_charge": 2.0, "centre's_neighbours": [{"atoms": "Si2–N5", "group": "NH(Si), which leaves", "length_ang": 1.73, "bond_order": 0.74, "charge": -1.18, "hydrogen_bonds_accepted": 1}, {"atoms": "Si2–F1", "group": "F", "length_ang": 1.639, "bond_order": 0.59, "charge": -0.6, "hydrogen_bonds_accepted": 0, "angle_from_the_leaving_atom": 122}, {"atoms": "Si2–F3", "group": "F", "length_ang": 1.702, "bond_order": 0.5, "charge": -0.64, "hydrogen_bonds_accepted": 0, "angle_from_the_leaving_atom": 90}, {"atoms": "Si2–F4", "group": "F", "length_ang": 1.639, "bond_order": 0.59, "charge": -0.6, "hydrogen_bonds_accepted": 0, "angle_from_the_leaving_atom": 124}, {"atoms": "Si2–F7", "group": "F", "length_ang": 1.717, "bond_order": 0.49, "charge": -0.62, "hydrogen_bonds_accepted": 1, "angle_from_the_leaving_atom": 92}]}, {"point": "saddle 2", "what": "Between the two ends of its descents, H20 moves from F7 to N5.", "unstable_mode_per_cm": "430i", "that_mode_mostly_changes": ["F7–H20", "N5–H20"], "free_energy_at_25_C_kJ_per_mol": {"ωB97M-V": 1.4, "PBE0-D3(BJ)": 2.8, "r²SCAN-D4": -8.4, "LC-ωPBE-D3(BJ)": 4.3, "ωB97M-V in C-PCM": 5.7}, "energy_without_thermal_terms_by_ωB97M-V_kJ_per_mol": -72.1, "note": "By ωB97M-V, with the thermal terms, it lies under a neighbouring minimum, and so is no barrier from that side.", "centre": "Si2", "centre's_charge": 2.04, "centre's_neighbours": [{"atoms": "Si2–N5", "group": "NH₂(Si), which leaves", "length_ang": 1.792, "bond_order": 0.62, "charge": -1.06, "hydrogen_bonds_accepted": 0}, {"atoms": "Si2–F1", "group": "F", "length_ang": 1.625, "bond_order": 0.62, "charge": -0.59, "hydrogen_bonds_accepted": 0, "angle_from_the_leaving_atom": 121}, {"atoms": "Si2–F3", "group": "F", "length_ang": 1.684, "bond_order": 0.52, "charge": -0.63, "hydrogen_bonds_accepted": 0, "angle_from_the_leaving_atom": 89}, {"atoms": "Si2–F4", "group": "F", "length_ang": 1.695, "bond_order": 0.51, "charge": -0.61, "hydrogen_bonds_accepted": 1, "angle_from_the_leaving_atom": 90}, {"atoms": "Si2–F8", "group": "F", "length_ang": 1.635, "bond_order": 0.6, "charge": -0.58, "hydrogen_bonds_accepted": 1, "angle_from_the_leaving_atom": 121}], "other_changing_bonds": [{"atoms": "N5–H20", "length_ang": 1.238, "bond_order": 0.47}, {"atoms": "F7–H20", "length_ang": 1.206, "bond_order": 0.35}]}, {"point": "intermediate 2", "what": "an adduct", "molecules": "Si₂H₅NF₄ + F⁻ + 4 H₂O", "free_energy_at_25_C_kJ_per_mol": {"ωB97M-V": 2.6, "PBE0-D3(BJ)": 2.6, "r²SCAN-D4": -6.7, "LC-ωPBE-D3(BJ)": 4.3, "ωB97M-V in C-PCM": 1.3}, "energy_without_thermal_terms_by_ωB97M-V_kJ_per_mol": -80.9, "centre": "Si2", "centre's_charge": 2.04, "centre's_neighbours": [{"atoms": "Si2–N5", "group": "NH₂(Si), which leaves", "length_ang": 1.815, "bond_order": 0.58, "charge": -1.01, "hydrogen_bonds_accepted": 0}, {"atoms": "Si2–F1", "group": "F", "length_ang": 1.625, "bond_order": 0.62, "charge": -0.59, "hydrogen_bonds_accepted": 0, "angle_from_the_leaving_atom": 121}, {"atoms": "Si2–F3", "group": "F", "length_ang": 1.687, "bond_order": 0.52, "charge": -0.62, "hydrogen_bonds_accepted": 1, "angle_from_the_leaving_atom": 90}, {"atoms": "Si2–F4", "group": "F", "length_ang": 1.625, "bond_order": 0.62, "charge": -0.59, "hydrogen_bonds_accepted": 0, "angle_from_the_leaving_atom": 119}, {"atoms": "Si2–F7", "group": "F", "length_ang": 1.681, "bond_order": 0.52, "charge": -0.63, "hydrogen_bonds_accepted": 0, "angle_from_the_leaving_atom": 88}]}, {"point": "saddle 3", "what": "Between the two ends of its descents, Si2–O10 forms.", "unstable_mode_per_cm": "74i", "that_mode_mostly_changes": ["Si2–O10"], "free_energy_at_25_C_kJ_per_mol": {"ωB97M-V": -3.3, "PBE0-D3(BJ)": 0.9, "r²SCAN-D4": -9.8, "LC-ωPBE-D3(BJ)": -1.0, "ωB97M-V in C-PCM": -2.1}, "energy_without_thermal_terms_by_ωB97M-V_kJ_per_mol": -81.9, "note": "By ωB97M-V, with the thermal terms, it lies under a neighbouring minimum, and so is no barrier from that side.", "centre": "Si2", "centre's_charge": 2.04, "centre's_neighbours": [{"atoms": "Si2–N5", "group": "NH₂(Si), which leaves", "length_ang": 1.9, "bond_order": 0.5, "charge": -0.97, "hydrogen_bonds_accepted": 0}, {"atoms": "Si2–F1", "group": "F", "length_ang": 1.659, "bond_order": 0.58, "charge": -0.62, "hydrogen_bonds_accepted": 0, "angle_from_the_leaving_atom": 172}, {"atoms": "Si2–F3", "group": "F", "length_ang": 1.622, "bond_order": 0.6, "charge": -0.6, "hydrogen_bonds_accepted": 0, "angle_from_the_leaving_atom": 93}, {"atoms": "Si2–F4", "group": "F", "length_ang": 1.635, "bond_order": 0.59, "charge": -0.6, "hydrogen_bonds_accepted": 0, "angle_from_the_leaving_atom": 87}, {"atoms": "Si2–F7", "group": "F", "length_ang": 1.641, "bond_order": 0.58, "charge": -0.59, "hydrogen_bonds_accepted": 0, "angle_from_the_leaving_atom": 87}, {"atoms": "Si2–O10", "group": "OH₂", "length_ang": 3.185, "bond_order": 0.04, "charge": -0.84, "hydrogen_bonds_accepted": 0, "angle_from_the_leaving_atom": 83}]}, {"point": "intermediate 3", "what": "an adduct", "molecules": "Si₂H₇NOF₄ + F⁻ + 3 H₂O", "free_energy_at_25_C_kJ_per_mol": {"ωB97M-V": -47.5, "PBE0-D3(BJ)": -41.8, "r²SCAN-D4": -55.3, "LC-ωPBE-D3(BJ)": -46.7, "ωB97M-V in C-PCM": -49.8}, "energy_without_thermal_terms_by_ωB97M-V_kJ_per_mol": -139.5, "centre": "Si2", "centre's_charge": 1.98, "centre's_neighbours": [{"atoms": "Si2–N5", "group": "NH₂(Si), which leaves", "length_ang": 1.966, "bond_order": 0.43, "charge": -0.95, "hydrogen_bonds_accepted": 0}, {"atoms": "Si2–F1", "group": "F", "length_ang": 1.695, "bond_order": 0.5, "charge": -0.64, "hydrogen_bonds_accepted": 0, "angle_from_the_leaving_atom": 89}, {"atoms": "Si2–F3", "group": "F", "length_ang": 1.688, "bond_order": 0.52, "charge": -0.64, "hydrogen_bonds_accepted": 0, "angle_from_the_leaving_atom": 87}, {"atoms": "Si2–F4", "group": "F", "length_ang": 1.681, "bond_order": 0.54, "charge": -0.64, "hydrogen_bonds_accepted": 0, "angle_from_the_leaving_atom": 179}, {"atoms": "Si2–F7", "group": "F", "length_ang": 1.684, "bond_order": 0.52, "charge": -0.65, "hydrogen_bonds_accepted": 0, "angle_from_the_leaving_atom": 87}, {"atoms": "Si2–O11", "group": "OH₂", "length_ang": 1.818, "bond_order": 0.45, "charge": -0.74, "hydrogen_bonds_accepted": 0, "angle_from_the_leaving_atom": 89}]}, {"point": "saddle 4", "what": "Between the two ends of its descents, Si2–N5 breaks and H20 moves from O11 to F8.", "unstable_mode_per_cm": "70i", "that_mode_mostly_changes": ["Si2–N5"], "free_energy_at_25_C_kJ_per_mol": {"ωB97M-V": -20.4, "PBE0-D3(BJ)": -14.0, "r²SCAN-D4": -27.5, "LC-ωPBE-D3(BJ)": -14.8, "ωB97M-V in C-PCM": -27.8}, "energy_without_thermal_terms_by_ωB97M-V_kJ_per_mol": -92.3, "centre": "Si2", "centre's_charge": 2.04, "centre's_neighbours": [{"atoms": "Si2–N5", "group": "NH₂(Si), which leaves", "length_ang": 3.2, "bond_order": 0.04, "charge": -1.02, "hydrogen_bonds_accepted": 0}, {"atoms": "Si2–F1", "group": "F", "length_ang": 1.681, "bond_order": 0.53, "charge": -0.64, "hydrogen_bonds_accepted": 0, "angle_from_the_leaving_atom": 91}, {"atoms": "Si2–F3", "group": "F", "length_ang": 1.636, "bond_order": 0.59, "charge": -0.61, "hydrogen_bonds_accepted": 0, "angle_from_the_leaving_atom": 175}, {"atoms": "Si2–F4", "group": "F", "length_ang": 1.646, "bond_order": 0.58, "charge": -0.61, "hydrogen_bonds_accepted": 0, "angle_from_the_leaving_atom": 70}, {"atoms": "Si2–F7", "group": "F", "length_ang": 1.686, "bond_order": 0.53, "charge": -0.64, "hydrogen_bonds_accepted": 0, "angle_from_the_leaving_atom": 82}, {"atoms": "Si2–O11", "group": "OH", "length_ang": 1.687, "bond_order": 0.65, "charge": -0.83, "hydrogen_bonds_accepted": 1, "angle_from_the_leaving_atom": 72}], "other_changing_bonds": [{"atoms": "F8–H20", "length_ang": 1.045, "bond_order": 0.51}, {"atoms": "O11–H20", "length_ang": 1.337, "bond_order": 0.3}]}, {"point": "the products' complex", "molecules": "SiHOF₅²⁻ + SiH₆N⁺ + 3 H₂O", "free_energy_at_25_C_kJ_per_mol": {"ωB97M-V": -65.9, "PBE0-D3(BJ)": -52.9, "r²SCAN-D4": -71.9, "LC-ωPBE-D3(BJ)": -58.3, "ωB97M-V in C-PCM": -66.3}, "energy_without_thermal_terms_by_ωB97M-V_kJ_per_mol": -159.7, "centre": "Si2", "centre's_charge": 1.98, "centre's_neighbours": [{"atoms": "Si2–N5", "group": "NH₃(Si), which leaves", "length_ang": 3.794, "bond_order": 0, "charge": -0.8, "hydrogen_bonds_accepted": 0}, {"atoms": "Si2–F1", "group": "F", "length_ang": 1.757, "bond_order": 0.44, "charge": -0.61, "hydrogen_bonds_accepted": 1}, {"atoms": "Si2–F3", "group": "F", "length_ang": 1.73, "bond_order": 0.46, "charge": -0.62, "hydrogen_bonds_accepted": 1}, {"atoms": "Si2–F4", "group": "F", "length_ang": 1.707, "bond_order": 0.51, "charge": -0.66, "hydrogen_bonds_accepted": 0}, {"atoms": "Si2–F7", "group": "F", "length_ang": 1.706, "bond_order": 0.5, "charge": -0.66, "hydrogen_bonds_accepted": 0}, {"atoms": "Si2–F8", "group": "F", "length_ang": 1.706, "bond_order": 0.5, "charge": -0.66, "hydrogen_bonds_accepted": 0}, {"atoms": "Si2–O12", "group": "OH", "length_ang": 1.753, "bond_order": 0.56, "charge": -0.9, "hydrogen_bonds_accepted": 1}]}], "barrier": {"at_25_C_kJ_per_mol": {"ωB97M-V": 33.3, "PBE0-D3(BJ)": 34.6, "r²SCAN-D4": 29.1, "LC-ωPBE-D3(BJ)": 36.4, "ωB97M-V in C-PCM": 31.6}, "range_over_the_methods_kJ_per_mol": 7.3, "that_range_as_percent_of_ωB97M-V's_barrier": 22, "by_ωB97M-V_it_runs": "from the separate reactants to the reactants' complex", "its_parts_by_ωB97M-V_kJ_per_mol": {"energy_in_a_vacuum": -72.9, "the_continuum": 40.7, "zero_point_energy": 10.3, "thermal_enthalpy": -0.2, "minus_T_times_entropy": 55.5}, "the_same_rise_by_the_structures'_B3LYP-D4_kJ_per_mol": 25.3}, "rates": [{"celsius": 25, "barrier_by_ωB97M-V_kJ_per_mol": 33.3, "log10_of_the_rate_per_second_with_1_mol_per_L_of_etchant": {"ωB97M-V": 7.0, "PBE0-D3(BJ)": 6.7, "r²SCAN-D4": 7.7, "LC-ωPBE-D3(BJ)": 6.4, "ωB97M-V in C-PCM": 7.3}}, {"celsius": 80, "barrier_by_ωB97M-V_kJ_per_mol": 43.9, "log10_of_the_rate_per_second_with_1_mol_per_L_of_etchant": {"ωB97M-V": 6.4, "PBE0-D3(BJ)": 6.0, "r²SCAN-D4": 7.0, "LC-ωPBE-D3(BJ)": 5.8, "ωB97M-V in C-PCM": 6.5}}], "another_path": {"mechanism": "associative: the centre takes a new group, and the bond breaks afterwards", "points": ["the reactants' complex", {"point": "saddle 5", "what": "Between the two ends of its descents, Si2–O10 forms.", "unstable_mode_per_cm": "32i", "that_mode_mostly_changes": ["Si2–O10"], "free_energy_at_25_C_kJ_per_mol": {"ωB97M-V": 37.5, "PBE0-D3(BJ)": 37.3, "r²SCAN-D4": 31.0, "LC-ωPBE-D3(BJ)": 41.2, "ωB97M-V in C-PCM": 35.4}, "energy_without_thermal_terms_by_ωB97M-V_kJ_per_mol": -28.6, "centre": "Si2", "centre's_charge": 2.06, "centre's_neighbours": [{"atoms": "Si2–N5", "group": "NH(Si), which leaves", "length_ang": 1.664, "bond_order": 0.86, "charge": -1.22, "hydrogen_bonds_accepted": 0}, {"atoms": "Si2–F1", "group": "F", "length_ang": 1.593, "bond_order": 0.65, "charge": -0.57, "hydrogen_bonds_accepted": 0, "angle_from_the_leaving_atom": 115}, {"atoms": "Si2–F3", "group": "F", "length_ang": 1.594, "bond_order": 0.65, "charge": -0.57, "hydrogen_bonds_accepted": 0, "angle_from_the_leaving_atom": 115}, {"atoms": "Si2–F4", "group": "F", "length_ang": 1.594, "bond_order": 0.65, "charge": -0.57, "hydrogen_bonds_accepted": 0, "angle_from_the_leaving_atom": 111}, {"atoms": "Si2–O10", "group": "OH₂", "length_ang": 3.189, "bond_order": 0, "charge": -0.79, "hydrogen_bonds_accepted": 2, "angle_from_the_leaving_atom": 67}]}, {"point": "intermediate 4", "what": "an adduct", "molecules": "Si₂H₆NOF₃ + HF₂⁻ + 3 H₂O", "free_energy_at_25_C_kJ_per_mol": {"ωB97M-V": 12.8, "PBE0-D3(BJ)": 6.9, "r²SCAN-D4": -0.6, "LC-ωPBE-D3(BJ)": 9.5, "ωB97M-V in C-PCM": 4.9}, "energy_without_thermal_terms_by_ωB97M-V_kJ_per_mol": -66.5, "centre": "Si2", "centre's_charge": 1.98, "centre's_neighbours": [{"atoms": "Si2–N5", "group": "NH(Si), which leaves", "length_ang": 1.728, "bond_order": 0.75, "charge": -1.19, "hydrogen_bonds_accepted": 1}, {"atoms": "Si2–F1", "group": "F", "length_ang": 1.687, "bond_order": 0.52, "charge": -0.65, "hydrogen_bonds_accepted": 0, "angle_from_the_leaving_atom": 93}, {"atoms": "Si2–F3", "group": "F", "length_ang": 1.699, "bond_order": 0.49, "charge": -0.64, "hydrogen_bonds_accepted": 0, "angle_from_the_leaving_atom": 91}, {"atoms": "Si2–F4", "group": "F", "length_ang": 1.639, "bond_order": 0.6, "charge": -0.6, "hydrogen_bonds_accepted": 0, "angle_from_the_leaving_atom": 122}, {"atoms": "Si2–O11", "group": "OH₂", "length_ang": 1.726, "bond_order": 0.57, "charge": -0.74, "hydrogen_bonds_accepted": 0, "angle_from_the_leaving_atom": 123}]}, {"point": "saddle 6", "what": "Between the two ends of its descents, H17 moves from F7 to F8, H19 moves from O9 to O10, H22 moves from O11 to O12 and H25 moves from O12 to O9.", "unstable_mode_per_cm": "578i", "that_mode_mostly_changes": ["O12–H25", "O9–H25"], "free_energy_at_25_C_kJ_per_mol": {"ωB97M-V": 22.8, "PBE0-D3(BJ)": 12.7, "r²SCAN-D4": 1.9, "LC-ωPBE-D3(BJ)": 16.4, "ωB97M-V in C-PCM": 20.5}, "energy_without_thermal_terms_by_ωB97M-V_kJ_per_mol": -52.3, "centre": "Si2", "centre's_charge": 1.96, "centre's_neighbours": [{"atoms": "Si2–N5", "group": "NH(Si), which leaves", "length_ang": 1.742, "bond_order": 0.72, "charge": -1.19, "hydrogen_bonds_accepted": 1}, {"atoms": "Si2–F1", "group": "F", "length_ang": 1.722, "bond_order": 0.47, "charge": -0.65, "hydrogen_bonds_accepted": 0, "angle_from_the_leaving_atom": 89}, {"atoms": "Si2–F3", "group": "F", "length_ang": 1.705, "bond_order": 0.5, "charge": -0.66, "hydrogen_bonds_accepted": 0, "angle_from_the_leaving_atom": 92}, {"atoms": "Si2–F4", "group": "F", "length_ang": 1.648, "bond_order": 0.58, "charge": -0.61, "hydrogen_bonds_accepted": 0, "angle_from_the_leaving_atom": 120}, {"atoms": "Si2–O11", "group": "OH", "length_ang": 1.676, "bond_order": 0.68, "charge": -0.87, "hydrogen_bonds_accepted": 1, "angle_from_the_leaving_atom": 124}], "other_changing_bonds": [{"atoms": "F7–H17", "length_ang": 1.141, "bond_order": 0.41}, {"atoms": "F8–H17", "length_ang": 1.143, "bond_order": 0.41}, {"atoms": "O9–H19", "length_ang": 1.03, "bond_order": 0.65}, {"atoms": "O9–H25", "length_ang": 1.202, "bond_order": 0.42}, {"atoms": "O10–H19", "length_ang": 1.533, "bond_order": 0.19}, {"atoms": "O11–H22", "length_ang": 1.529, "bond_order": 0.18}, {"atoms": "O12–H22", "length_ang": 1.027, "bond_order": 0.65}, {"atoms": "O12–H25", "length_ang": 1.215, "bond_order": 0.41}]}, {"point": "intermediate 5", "what": "an adduct", "molecules": "Si₂H₅NOF₃⁻ + HF₂⁻ + H₃O⁺ + 2 H₂O", "free_energy_at_25_C_kJ_per_mol": {"ωB97M-V": 15.0, "PBE0-D3(BJ)": 6.9, "r²SCAN-D4": -0.4, "LC-ωPBE-D3(BJ)": 10.6, "ωB97M-V in C-PCM": 10.2}, "energy_without_thermal_terms_by_ωB97M-V_kJ_per_mol": -66.2, "centre": "Si2", "centre's_charge": 1.96, "centre's_neighbours": [{"atoms": "Si2–N5", "group": "NH(Si), which leaves", "length_ang": 1.758, "bond_order": 0.69, "charge": -1.17, "hydrogen_bonds_accepted": 1}, {"atoms": "Si2–F1", "group": "F", "length_ang": 1.711, "bond_order": 0.5, "charge": -0.66, "hydrogen_bonds_accepted": 0, "angle_from_the_leaving_atom": 91}, {"atoms": "Si2–F3", "group": "F", "length_ang": 1.715, "bond_order": 0.47, "charge": -0.64, "hydrogen_bonds_accepted": 0, "angle_from_the_leaving_atom": 90}, {"atoms": "Si2–F4", "group": "F", "length_ang": 1.647, "bond_order": 0.59, "charge": -0.61, "hydrogen_bonds_accepted": 0, "angle_from_the_leaving_atom": 120}, {"atoms": "Si2–O11", "group": "OH", "length_ang": 1.67, "bond_order": 0.7, "charge": -0.89, "hydrogen_bonds_accepted": 1, "angle_from_the_leaving_atom": 123}]}, {"point": "saddle 7", "what": "Between the two ends of its descents, H17 moves from F8 to F7 and H21 moves from O10 to N5.", "unstable_mode_per_cm": "968i", "that_mode_mostly_changes": ["N5–H21", "O10–H21"], "free_energy_at_25_C_kJ_per_mol": {"ωB97M-V": 17.7, "PBE0-D3(BJ)": 7.0, "r²SCAN-D4": -2.2, "LC-ωPBE-D3(BJ)": 11.0, "ωB97M-V in C-PCM": 9.6}, "energy_without_thermal_terms_by_ωB97M-V_kJ_per_mol": -55.7, "centre": "Si2", "centre's_charge": 1.98, "centre's_neighbours": [{"atoms": "Si2–N5", "group": "NH(Si), which leaves", "length_ang": 1.801, "bond_order": 0.6, "charge": -1.08, "hydrogen_bonds_accepted": 1}, {"atoms": "Si2–F1", "group": "F", "length_ang": 1.713, "bond_order": 0.48, "charge": -0.64, "hydrogen_bonds_accepted": 0, "angle_from_the_leaving_atom": 88}, {"atoms": "Si2–F3", "group": "F", "length_ang": 1.694, "bond_order": 0.51, "charge": -0.65, "hydrogen_bonds_accepted": 0, "angle_from_the_leaving_atom": 90}, {"atoms": "Si2–F4", "group": "F", "length_ang": 1.64, "bond_order": 0.6, "charge": -0.6, "hydrogen_bonds_accepted": 0, "angle_from_the_leaving_atom": 119}, {"atoms": "Si2–O11", "group": "OH", "length_ang": 1.657, "bond_order": 0.73, "charge": -0.89, "hydrogen_bonds_accepted": 1, "angle_from_the_leaving_atom": 121}], "other_changing_bonds": [{"atoms": "N5–H21", "length_ang": 1.308, "bond_order": 0.41}, {"atoms": "F7–H17", "length_ang": 1.186, "bond_order": 0.37}, {"atoms": "F8–H17", "length_ang": 1.102, "bond_order": 0.45}, {"atoms": "O10–H21", "length_ang": 1.212, "bond_order": 0.42}]}, {"point": "intermediate 6", "what": "an adduct", "molecules": "Si₂H₆NOF₃ + HF₂⁻ + 3 H₂O", "free_energy_at_25_C_kJ_per_mol": {"ωB97M-V": -6.2, "PBE0-D3(BJ)": -8.0, "r²SCAN-D4": -15.1, "LC-ωPBE-D3(BJ)": -7.0, "ωB97M-V in C-PCM": -10.4}, "energy_without_thermal_terms_by_ωB97M-V_kJ_per_mol": -83.2, "centre": "Si2", "centre's_charge": 2.0, "centre's_neighbours": [{"atoms": "Si2–N5", "group": "NH₂(Si), which leaves", "length_ang": 1.977, "bond_order": 0.44, "charge": -0.95, "hydrogen_bonds_accepted": 0}, {"atoms": "Si2–F1", "group": "F", "length_ang": 1.668, "bond_order": 0.55, "charge": -0.63, "hydrogen_bonds_accepted": 0, "angle_from_the_leaving_atom": 175}, {"atoms": "Si2–F3", "group": "F", "length_ang": 1.633, "bond_order": 0.59, "charge": -0.6, "hydrogen_bonds_accepted": 0, "angle_from_the_leaving_atom": 86}, {"atoms": "Si2–F4", "group": "F", "length_ang": 1.636, "bond_order": 0.58, "charge": -0.59, "hydrogen_bonds_accepted": 0, "angle_from_the_leaving_atom": 86}, {"atoms": "Si2–O10", "group": "OH", "length_ang": 1.637, "bond_order": 0.76, "charge": -0.9, "hydrogen_bonds_accepted": 1, "angle_from_the_leaving_atom": 92}]}, {"point": "saddle 8", "what": "Between the two ends of its descents, Si2–F7 forms, H18 moves from F7 to O9, H19 moves from O9 to O10 and H21 moves from O10 to F8.", "unstable_mode_per_cm": "81i", "that_mode_mostly_changes": ["Si2–F7"], "free_energy_at_25_C_kJ_per_mol": {"ωB97M-V": 26.0, "PBE0-D3(BJ)": 28.6, "r²SCAN-D4": 15.4, "LC-ωPBE-D3(BJ)": 26.8, "ωB97M-V in C-PCM": 29.8}, "energy_without_thermal_terms_by_ωB97M-V_kJ_per_mol": -56.9, "centre": "Si2", "centre's_charge": 1.97, "centre's_neighbours": [{"atoms": "Si2–N5", "group": "NH₂(Si), which leaves", "length_ang": 1.961, "bond_order": 0.45, "charge": -0.95, "hydrogen_bonds_accepted": 0}, {"atoms": "Si2–F1", "group": "F", "length_ang": 1.649, "bond_order": 0.55, "charge": -0.61, "hydrogen_bonds_accepted": 0, "angle_from_the_leaving_atom": 93}, {"atoms": "Si2–F3", "group": "F", "length_ang": 1.665, "bond_order": 0.55, "charge": -0.62, "hydrogen_bonds_accepted": 0, "angle_from_the_leaving_atom": 84}, {"atoms": "Si2–F4", "group": "F", "length_ang": 1.667, "bond_order": 0.56, "charge": -0.63, "hydrogen_bonds_accepted": 0, "angle_from_the_leaving_atom": 168}, {"atoms": "Si2–F7", "group": "FH", "length_ang": 2.408, "bond_order": 0.13, "charge": -0.55, "hydrogen_bonds_accepted": 0, "angle_from_the_leaving_atom": 81}, {"atoms": "Si2–O11", "group": "OH", "length_ang": 1.665, "bond_order": 0.72, "charge": -0.95, "hydrogen_bonds_accepted": 0, "angle_from_the_leaving_atom": 92}], "other_changing_bonds": [{"atoms": "F7–H18", "length_ang": 1.048, "bond_order": 0.51}, {"atoms": "O9–H18", "length_ang": 1.338, "bond_order": 0.31}], "other_imaginary_modes_counted_as_real_per_cm": ["11i"]}, {"point": "intermediate 7", "what": "an adduct", "molecules": "Si₂H₆NOF₄⁻ + HF + 3 H₂O", "free_energy_at_25_C_kJ_per_mol": {"ωB97M-V": -47.4, "PBE0-D3(BJ)": -38.5, "r²SCAN-D4": -52.7, "LC-ωPBE-D3(BJ)": -44.1, "ωB97M-V in C-PCM": -47.0}, "energy_without_thermal_terms_by_ωB97M-V_kJ_per_mol": -135.4, "centre": "Si2", "centre's_charge": 1.96, "centre's_neighbours": [{"atoms": "Si2–N5", "group": "NH₂(Si), which leaves", "length_ang": 1.976, "bond_order": 0.42, "charge": -0.94, "hydrogen_bonds_accepted": 0}, {"atoms": "Si2–F1", "group": "F", "length_ang": 1.7, "bond_order": 0.49, "charge": -0.62, "hydrogen_bonds_accepted": 1, "angle_from_the_leaving_atom": 88}, {"atoms": "Si2–F3", "group": "F", "length_ang": 1.697, "bond_order": 0.5, "charge": -0.63, "hydrogen_bonds_accepted": 0, "angle_from_the_leaving_atom": 88}, {"atoms": "Si2–F4", "group": "F", "length_ang": 1.682, "bond_order": 0.54, "charge": -0.64, "hydrogen_bonds_accepted": 0, "angle_from_the_leaving_atom": 178}, {"atoms": "Si2–F7", "group": "F", "length_ang": 1.708, "bond_order": 0.5, "charge": -0.62, "hydrogen_bonds_accepted": 1, "angle_from_the_leaving_atom": 87}, {"atoms": "Si2–O10", "group": "OH", "length_ang": 1.777, "bond_order": 0.51, "charge": -0.81, "hydrogen_bonds_accepted": 1, "angle_from_the_leaving_atom": 89}]}, {"point": "saddle 9", "what": "Between the two ends of its descents, H24 moves from O12 to O10.", "unstable_mode_per_cm": "454i", "that_mode_mostly_changes": ["O12–H24", "O10–H24"], "free_energy_at_25_C_kJ_per_mol": {"ωB97M-V": -32.8, "PBE0-D3(BJ)": -30.9, "r²SCAN-D4": -48.3, "LC-ωPBE-D3(BJ)": -33.3, "ωB97M-V in C-PCM": -33.4}, "energy_without_thermal_terms_by_ωB97M-V_kJ_per_mol": -123.6, "centre": "Si2", "centre's_charge": 1.97, "centre's_neighbours": [{"atoms": "Si2–N5", "group": "NH₂(Si), which leaves", "length_ang": 1.963, "bond_order": 0.44, "charge": -0.95, "hydrogen_bonds_accepted": 0}, {"atoms": "Si2–F1", "group": "F", "length_ang": 1.681, "bond_order": 0.54, "charge": -0.64, "hydrogen_bonds_accepted": 0, "angle_from_the_leaving_atom": 179}, {"atoms": "Si2–F3", "group": "F", "length_ang": 1.688, "bond_order": 0.52, "charge": -0.64, "hydrogen_bonds_accepted": 0, "angle_from_the_leaving_atom": 87}, {"atoms": "Si2–F4", "group": "F", "length_ang": 1.698, "bond_order": 0.5, "charge": -0.62, "hydrogen_bonds_accepted": 1, "angle_from_the_leaving_atom": 88}, {"atoms": "Si2–F7", "group": "F", "length_ang": 1.697, "bond_order": 0.5, "charge": -0.63, "hydrogen_bonds_accepted": 0, "angle_from_the_leaving_atom": 89}, {"atoms": "Si2–O10", "group": "OH₂", "length_ang": 1.811, "bond_order": 0.47, "charge": -0.77, "hydrogen_bonds_accepted": 0, "angle_from_the_leaving_atom": 90}], "other_changing_bonds": [{"atoms": "O10–H24", "length_ang": 1.17, "bond_order": 0.45}, {"atoms": "O12–H24", "length_ang": 1.246, "bond_order": 0.39}]}, "intermediate 3", "saddle 4", "the products' complex"], "barrier_at_25_C_kJ_per_mol": {"ωB97M-V": 37.5, "PBE0-D3(BJ)": 37.3, "r²SCAN-D4": 31.0, "LC-ωPBE-D3(BJ)": 41.2, "ωB97M-V in C-PCM": 40.2}}, "other_minima": [{"point": "intermediate 8", "what": "an adduct", "molecules": "Si₂H₈NO₂F₃ + F⁻ + HF + 2 H₂O", "free_energy_at_25_C_kJ_per_mol": {"ωB97M-V": -10.6, "PBE0-D3(BJ)": -8.8, "r²SCAN-D4": -22.8, "LC-ωPBE-D3(BJ)": -15.3, "ωB97M-V in C-PCM": -18.0}, "energy_without_thermal_terms_by_ωB97M-V_kJ_per_mol": -93.6, "centre": "Si2", "centre's_charge": 1.94, "centre's_neighbours": [{"atoms": "Si2–N5", "group": "NH₂(Si), which leaves", "length_ang": 1.954, "bond_order": 0.45, "charge": -0.94, "hydrogen_bonds_accepted": 0}, {"atoms": "Si2–F1", "group": "F", "length_ang": 1.689, "bond_order": 0.5, "charge": -0.63, "hydrogen_bonds_accepted": 0, "angle_from_the_leaving_atom": 90}, {"atoms": "Si2–F3", "group": "F", "length_ang": 1.694, "bond_order": 0.52, "charge": -0.65, "hydrogen_bonds_accepted": 0, "angle_from_the_leaving_atom": 88}, {"atoms": "Si2–F4", "group": "F", "length_ang": 1.686, "bond_order": 0.52, "charge": -0.64, "hydrogen_bonds_accepted": 0, "angle_from_the_leaving_atom": 89}, {"atoms": "Si2–O10", "group": "OH₂", "length_ang": 1.804, "bond_order": 0.47, "charge": -0.77, "hydrogen_bonds_accepted": 0, "angle_from_the_leaving_atom": 87}, {"atoms": "Si2–O11", "group": "OH", "length_ang": 1.776, "bond_order": 0.53, "charge": -0.8, "hydrogen_bonds_accepted": 1, "angle_from_the_leaving_atom": 180}]}], "net_reaction": {"about": "That bond's reaction with the neutral reagent, between separate molecules in the continuum with no explicit water, each at 1 mol/L but for water, which is pure. Against eight measured equilibria, ωB97M-V's net reactions are 28 kJ/mol (109%) too favourable for the four in which HF replaces a borate's OH, and 6 (47%) off on average for the rest. Against the NBS tables (Wagman et al., J. Phys. Chem. Ref. Data 11, Suppl. 2, 1982), ωB97M-V in SMD hydrates a lone HF 14 kJ/mol (43%) too weakly, and a water 4 kJ/mol (16%) too strongly, which by itself makes the side with HF too high.", "smiles": "F + F[Si](F)(F)N[SiH3] >> F[Si](F)(F)F + N[SiH3]", "free_energy_at_25_C_kJ_per_mol": {"ωB97M-V": -42.2, "PBE0-D3(BJ)": -39.2, "r²SCAN-D4": -49.1, "LC-ωPBE-D3(BJ)": -36.0, "CCSD(T)": -45.0, "ωB97M-V in C-PCM": -45.2}, "energy_without_thermal_terms_by_ωB97M-V_kJ_per_mol": -36.1}, "other_saddles_or_held_points": {"about": "These are the structures' own B3LYP-D4 energies, with no thermal terms, above the reactants' complex. None is on the paths above.", "list": [{"between": ["the products' complex", "intermediate 7"], "is_a_saddle": true, "energy_kJ_per_mol": -41.2, "changing_bonds_ang": ["Si–N 3.15"]}, {"between": ["intermediate 3", "an adduct"], "is_a_saddle": true, "energy_kJ_per_mol": -24.2, "changing_bonds_ang": ["N–H 1.46", "F–H 1.08", "O–H 1.28", "O–H 1.11"]}, {"between": ["intermediate 7", "intermediate 2"], "is_a_saddle": true, "energy_kJ_per_mol": -19.7, "changing_bonds_ang": ["Si–O 3.22"]}, {"between": ["intermediate 8", "intermediate 6"], "is_a_saddle": true, "energy_kJ_per_mol": -16.3, "changing_bonds_ang": ["Si–O 2.90", "F–H 1.09", "F–H 1.21"]}, {"between": ["intermediate 1", "an adduct"], "is_a_saddle": true, "energy_kJ_per_mol": -12.7, "changing_bonds_ang": ["Si–O 2.57"]}]}, "starts_in_the_search": 8077, "doubts": ["Some of these results are doubtful; see the notes after them."], "series": ["Si–NHSiH₃, with NH₂ or F on the centre, in which what changes is the number of F groups on the centre", "Si–NHSiH₃, with OH or F on the centre, in which what changes is the number of F groups on the centre", "SiF–NHSiH₃, with F or NHSiH₃ on the centre, in which what changes is the number of NHSiH₃ groups on the centre", "SiF₃ bound to N, in which what changes is the group that leaves", "SiF₃ bound to SiH₃ through a bridge, in which what changes is the bridge", "SiF₃–NHSiH₃ with each etchant"], "structures_ang": {"the separate cluster": ["F -2.493 -0.786 0.443", "Si -0.960 -1.150 0.191", "F -0.866 -1.523 -1.352", "F -0.737 -2.488 1.025", "N 0.131 0.044 0.590", "Si 0.981 1.204 -0.412", "H 0.312 0.137 1.595", "H 0.671 2.580 0.040", "H 0.517 0.998 -1.800", "H 2.444 0.985 -0.320"], "the reactants' complex": ["F -1.192 2.706 -2.542", "Si -0.559 2.060 -1.230", "F -1.510 2.588 -0.055", "F 0.836 2.782 -0.971", "N -0.398 0.413 -1.340", "Si -1.420 -0.783 -2.096", "F 1.923 -0.438 -0.020", "F 3.639 0.041 -1.565", "O -1.563 -1.927 2.004", "O -1.273 0.828 2.453", "O 0.614 -2.706 0.398", "O 1.395 1.203 1.988", "H 0.438 0.042 -0.846", "H -2.116 -1.617 -1.090", "H -0.601 -1.662 -2.963", "H -2.422 -0.050 -2.905", "H 2.907 -0.167 -0.904", "H -1.462 -0.957 2.133", "H -0.797 -2.190 1.448", "H -0.316 1.009 2.275", "H -1.746 1.352 1.789", "H 1.169 -1.901 0.254", "H 1.190 -3.330 0.863", "H 1.622 2.096 1.687", "H 1.641 0.608 1.236"], "saddle 1": ["F -2.381 0.599 -1.986", "Si -0.759 0.564 -1.996", "F -0.506 -0.938 -1.513", "F -0.475 0.648 -3.567", "N -0.381 1.863 -1.006", "Si -1.460 2.931 -0.140", "F 1.618 0.435 -2.070", "F 2.482 -0.470 -0.159", "O -0.871 -3.247 0.956", "O -1.422 -0.663 1.889", "O 1.759 -3.064 -0.026", "O 1.040 0.546 1.879", "H 0.612 2.058 -0.887", "H -2.352 2.166 0.765", "H -2.310 3.718 -1.067", "H -0.605 3.845 0.649", "H 2.052 -0.010 -1.145", "H -1.089 -2.338 1.260", "H 0.051 -3.179 0.623", "H -0.552 -0.192 1.865", "H -2.012 -0.135 1.332", "H 2.056 -2.125 -0.055", "H 2.397 -3.511 0.550", "H 1.594 0.174 1.154", "H 1.514 0.325 2.695"], "intermediate 1": ["F -0.562 2.705 -1.750", "Si -1.476 1.346 -1.669", "F -1.018 0.946 -3.259", "F -3.023 1.542 -2.175", "N -0.832 -0.151 -1.090", "Si -0.495 -1.550 -2.077", "F -1.970 1.806 -0.089", "F 1.821 2.203 1.421", "O -0.664 1.308 2.282", "O 1.904 0.477 -0.234", "O 2.110 -1.813 1.142", "O -0.403 -1.408 2.090", "H -1.042 -0.370 -0.115", "H 0.721 -1.358 -2.902", "H -1.619 -1.918 -2.973", "H -0.256 -2.678 -1.142", "H 1.867 1.462 0.690", "H -1.177 1.520 1.476", "H 0.223 1.679 2.098", "H 2.084 -0.373 0.260", "H 0.988 0.356 -0.581", "H 2.744 -1.776 1.874", "H 1.216 -1.727 1.566", "H -0.504 -0.428 2.213", "H -0.639 -1.799 2.945"], "saddle 2": ["F 1.509 -0.121 -3.118", "Si 0.818 0.536 -1.803", "F 1.932 1.799 -1.815", "F -0.322 -0.717 -1.766", "N 1.366 0.092 -0.155", "Si 3.049 0.447 0.372", "F -0.036 1.183 1.522", "F -0.391 1.610 -2.040", "O -3.220 1.396 -1.396", "O 0.004 -1.410 2.658", "O -1.464 -2.148 0.334", "O -2.588 0.343 1.085", "H -3.037 1.027 -0.498", "H 4.006 0.092 -0.696", "H 3.140 1.872 0.738", "H 3.272 -0.406 1.560", "H -1.875 -2.988 0.082", "H -1.706 0.733 1.276", "H -2.334 1.491 -1.782", "H 0.642 0.676 0.663", "H 0.017 -0.455 2.455", "H 1.127 -0.885 0.052", "H -1.066 -1.789 -0.483", "H -2.374 -0.588 0.867", "H -0.470 -1.790 1.889"], "intermediate 2": ["F 2.914 0.337 -2.179", "Si 1.540 0.795 -1.442", "F 0.700 -0.422 -2.255", "F 0.585 1.917 -2.129", "N 1.066 0.076 0.155", "Si 2.325 -0.089 1.451", "F 2.374 1.991 -0.604", "F -0.730 1.577 1.168", "O -2.029 -0.980 -1.757", "O -2.686 1.379 -0.527", "O -0.764 -2.194 0.339", "O -1.489 -0.592 2.563", "H -2.302 -0.122 -1.341", "H 2.374 1.176 2.205", "H 3.615 -0.401 0.805", "H 1.875 -1.207 2.303", "H -0.651 -3.147 0.207", "H -1.253 0.258 2.124", "H -1.161 -0.780 -2.153", "H -2.633 2.128 -1.139", "H 0.562 -0.826 0.051", "H 0.298 0.746 0.576", "H -1.315 -1.874 -0.421", "H -1.278 -1.259 1.879", "H -1.939 1.513 0.120"], "saddle 3": ["F -1.002 -2.560 2.786", "Si -1.039 -1.387 1.613", "F -2.461 -0.754 2.071", "F 0.189 -0.602 2.354", "N -0.844 -0.149 0.185", "Si -1.925 -0.278 -1.252", "F -1.277 -2.544 0.474", "F 1.752 -0.157 -0.662", "O -0.584 2.529 1.238", "O 1.752 -2.492 0.548", "O 1.286 0.573 -3.146", "O 2.033 2.158 0.511", "H -0.902 0.813 0.587", "H -1.922 1.047 -1.909", "H -1.374 -1.311 -2.147", "H -3.282 -0.624 -0.788", "H 1.470 0.303 -2.210", "H 0.376 2.480 0.998", "H -0.953 3.214 0.661", "H 1.368 -3.115 -0.086", "H 1.821 -1.639 0.048", "H 0.748 1.374 -3.069", "H 0.151 -0.192 -0.156", "H 1.988 1.258 0.085", "H 2.630 2.054 1.266"], "intermediate 3": ["F -0.642 -1.560 1.918", "Si -0.819 -1.959 0.280", "F -0.243 -3.525 0.540", "F -2.413 -2.440 0.517", "N 1.049 -1.416 -0.004", "Si 1.991 -0.777 1.386", "F -0.926 -2.188 -1.384", "F -1.190 1.094 -2.037", "O -1.172 3.291 -0.601", "O 1.362 0.566 -2.135", "O -1.342 -0.239 0.010", "O -1.296 1.795 1.679", "H 1.107 -0.729 -0.785", "H 3.342 -0.450 0.869", "H 2.099 -1.821 2.421", "H 1.342 0.452 1.876", "H 1.527 -2.248 -0.372", "H -1.157 2.505 -1.212", "H -0.333 3.750 -0.755", "H 1.569 0.113 -2.966", "H 0.397 0.797 -2.197", "H -0.461 1.844 2.169", "H -1.302 0.443 0.745", "H -1.290 0.261 -0.897", "H -1.200 2.444 0.935"], "saddle 4": ["F -2.345 0.018 -2.023", "Si -2.114 -1.290 -0.994", "F -3.696 -1.710 -1.005", "F -1.386 -2.089 -2.235", "N 1.040 -0.757 -0.916", "Si 1.463 0.120 -2.334", "F -1.680 -2.562 0.024", "F -1.300 2.131 0.075", "O -0.698 -0.921 2.556", "O 1.378 2.267 0.565", "O -1.792 -0.192 0.245", "O 1.709 0.350 2.488", "H 1.311 -1.735 -0.841", "H 0.563 1.289 -2.492", "H 2.860 0.645 -2.375", "H 1.301 -0.796 -3.491", "H 0.193 -0.483 2.563", "H -0.513 -1.872 2.596", "H 1.590 3.165 0.860", "H -1.533 1.114 0.118", "H 0.416 2.284 0.366", "H 1.097 -0.302 -0.008", "H -1.404 -0.543 1.097", "H 1.920 0.783 3.329", "H 1.618 1.086 1.832"], "the products' complex": ["F -0.042 1.062 0.934", "Si 0.295 -0.042 2.259", "F -0.819 -1.153 1.539", "F -0.997 0.696 3.096", "N -1.804 -0.321 -0.889", "Si -2.430 1.391 -0.761", "F 1.392 1.089 2.913", "F 0.520 -1.099 3.578", "O 1.403 -2.411 -0.770", "O 1.594 1.682 -1.101", "O 0.477 -0.477 -2.471", "O 1.571 -0.805 1.329", "H 0.930 0.318 -2.103", "H -3.536 1.453 -1.739", "H -1.340 2.300 -1.144", "H -2.922 1.582 0.613", "H -2.523 -0.983 -1.207", "H -0.990 -0.392 -1.564", "H 2.294 -2.755 -0.932", "H 1.071 1.464 -0.296", "H 2.513 1.497 -0.859", "H -1.444 -0.668 0.028", "H 0.868 -1.225 -1.955", "H 2.428 -0.381 1.466", "H 1.490 -1.821 0.036"], "saddle 5": ["F -0.098 -1.090 0.607", "Si 1.478 -0.860 0.565", "F 1.855 -0.964 -0.981", "F 2.118 -2.149 1.249", "N 2.004 0.525 1.323", "Si 3.023 0.807 2.711", "F -3.339 0.102 -0.615", "F -3.102 -2.182 -0.569", "O -1.896 1.740 1.031", "O 0.308 1.801 -0.747", "O -1.037 -2.434 -2.333", "O -1.295 0.371 -2.401", "H -1.088 1.851 0.487", "H 2.289 1.600 3.727", "H 4.240 1.557 2.318", "H 3.399 -0.511 3.267", "H -3.228 -1.105 -0.571", "H 1.619 1.361 0.865", "H -2.453 1.137 0.493", "H 0.565 2.625 -1.187", "H -0.212 1.291 -1.423", "H -0.259 -2.797 -1.884", "H -1.754 -2.459 -1.660", "H -2.086 0.364 -1.815", "H -1.051 -0.580 -2.455"], "intermediate 4": ["F 1.709 0.289 -2.188", "Si 1.652 -0.555 -0.729", "F 1.501 -1.497 0.677", "F 2.981 -1.412 -1.159", "N 1.756 0.889 0.214", "Si 2.049 0.979 1.929", "F -2.038 1.615 -2.364", "F -1.205 -0.420 -3.089", "O -2.241 -0.202 1.693", "O -1.114 1.792 0.224", "O 0.153 -1.235 -1.249", "O -1.490 -2.359 0.298", "H -3.199 -0.058 1.714", "H 3.244 0.212 2.363", "H 0.881 0.503 2.708", "H 2.275 2.412 2.247", "H -1.671 0.699 -2.713", "H 2.002 1.729 -0.311", "H -1.874 0.550 1.157", "H -1.441 1.761 -0.700", "H -0.174 1.520 0.169", "H -0.477 -1.739 -0.591", "H -0.388 -0.879 -2.073", "H -1.810 -1.603 0.869", "H -1.078 -2.992 0.907"], "saddle 6": ["F 1.927 -0.092 -1.708", "Si 1.600 -0.891 -0.218", "F 1.307 -1.710 1.248", "F 2.941 -1.821 -0.454", "N 1.721 0.639 0.605", "Si 2.424 2.086 -0.056", "F -1.988 1.383 -1.748", "F -1.104 -0.409 -2.854", "O -2.208 -0.507 2.017", "O -1.100 1.427 0.753", "O 0.171 -1.517 -0.830", "O -1.682 -2.440 0.668", "H -3.165 -0.351 2.068", "H 1.559 2.698 -1.094", "H 3.777 1.889 -0.635", "H 2.548 3.052 1.068", "H -1.552 0.492 -2.313", "H 1.751 0.574 1.623", "H -1.796 0.295 1.518", "H -1.429 1.431 -0.181", "H -0.150 1.172 0.690", "H -0.934 -2.109 0.047", "H -0.194 -1.121 -1.660", "H -2.430 -2.686 0.099", "H -1.995 -1.483 1.348"], "intermediate 5": ["F 1.595 0.543 -2.193", "Si 1.658 -0.489 -0.830", "F 1.769 -1.529 0.530", "F 3.124 -1.041 -1.339", "N 1.566 0.893 0.251", "Si 2.004 0.827 1.943", "F -1.915 1.611 -2.078", "F -1.360 -0.312 -3.234", "O -2.324 -0.129 1.576", "O -1.085 1.628 0.226", "O 0.307 -1.335 -1.328", "O -1.460 -2.383 0.426", "H -3.286 -0.080 1.462", "H 3.332 0.217 2.199", "H 0.979 0.103 2.729", "H 2.050 2.235 2.421", "H -1.622 0.569 -2.723", "H 1.814 1.775 -0.202", "H -1.619 0.924 0.770", "H -1.431 1.620 -0.757", "H -0.112 1.334 0.228", "H -0.771 -2.044 -0.204", "H -0.181 -0.972 -2.098", "H -2.048 -1.006 1.185", "H -0.982 -2.959 1.042"], "saddle 7": ["F 1.671 0.207 -1.777", "Si 1.524 -0.793 -0.394", "F 1.439 -1.731 1.013", "F 3.010 -1.412 -0.711", "N 1.401 0.708 0.593", "Si 2.267 2.184 0.092", "F -1.967 1.357 -1.744", "F -1.258 -0.449 -2.958", "O -2.244 -0.478 2.068", "O -1.030 1.371 0.638", "O 0.175 -1.545 -0.993", "O -1.727 -2.668 0.568", "H -3.205 -0.367 2.129", "H 1.467 2.900 -0.922", "H 3.619 1.872 -0.422", "H 2.385 3.020 1.310", "H -1.607 0.427 -2.386", "H 1.563 0.503 1.585", "H -1.536 0.684 1.175", "H -1.409 1.362 -0.294", "H 0.134 1.033 0.602", "H -0.997 -2.310 0.000", "H -0.243 -1.160 -1.799", "H -1.326 -3.394 1.069", "H -2.105 -1.322 1.560"], "intermediate 6": ["F 2.135 0.619 -2.375", "Si 0.722 0.878 -1.527", "F -0.063 -0.235 -2.427", "F 0.653 2.429 -2.044", "N -1.031 1.216 -0.678", "Si -2.269 2.122 -1.634", "F -2.192 -1.283 0.012", "F -1.131 -1.782 1.991", "O 0.114 0.531 2.208", "O 1.417 0.491 -0.097", "O 2.952 -1.769 0.234", "O 1.035 -3.374 1.536", "H -0.883 1.711 0.212", "H -3.598 1.761 -1.095", "H -2.146 1.712 -3.045", "H -2.001 3.561 -1.452", "H -1.427 0.295 -0.402", "H -0.346 -0.347 2.229", "H 0.727 0.522 2.959", "H 0.917 0.528 0.769", "H 1.705 -2.806 1.096", "H 2.469 -0.922 0.090", "H 3.692 -1.539 0.816", "H -1.713 -1.536 0.931", "H 0.265 -2.786 1.694"], "saddle 8": ["F -1.056 -1.927 1.953", "Si -0.572 -1.847 0.378", "F 0.610 -3.018 0.446", "F -1.623 -2.981 -0.242", "N 0.900 -0.612 0.771", "Si 1.476 -0.515 2.477", "F 0.458 -1.796 -1.798", "F -0.285 1.726 -0.025", "O -0.367 -0.260 -3.426", "O 0.259 2.121 -2.501", "O -1.493 -0.615 -0.260", "O -1.053 2.780 2.253", "H 0.633 0.350 0.464", "H 2.723 0.281 2.470", "H 1.737 -1.877 2.976", "H 0.431 0.177 3.255", "H 1.679 -0.882 0.159", "H 0.071 -1.118 -2.497", "H -0.169 0.678 -3.112", "H -0.296 2.842 -2.834", "H 0.040 2.038 -1.526", "H -0.874 2.096 2.915", "H -1.334 -0.322 -3.489", "H -1.137 0.301 -0.201", "H -0.757 2.379 1.395"], "intermediate 7": ["F -0.724 1.498 0.935", "Si 0.804 1.547 0.191", "F 2.327 1.481 -0.556", "F 1.139 3.055 0.857", "N 0.392 -0.194 -0.648", "Si 1.758 -1.169 -1.291", "F 0.124 2.273 -1.198", "F 0.321 -0.863 2.989", "O -2.923 0.040 0.159", "O 1.450 0.681 1.602", "O -2.132 1.012 -2.392", "O -1.233 -2.029 1.113", "H -0.274 -0.021 -1.413", "H 2.788 -1.308 -0.245", "H 2.269 -0.525 -2.514", "H 1.206 -2.504 -1.624", "H -0.148 -0.779 0.013", "H -2.505 -0.817 0.380", "H -2.271 0.679 0.508", "H 2.404 0.519 1.584", "H 0.834 -0.160 2.360", "H -1.446 1.627 -2.074", "H -2.495 0.619 -1.568", "H -0.959 -2.943 0.951", "H -0.704 -1.721 1.883"], "saddle 9": ["F -0.879 -2.215 2.581", "Si -1.065 -1.233 1.229", "F -2.523 -0.613 1.809", "F -0.180 0.023 1.952", "N -1.299 -0.064 -0.330", "Si -2.188 -0.717 -1.750", "F -1.866 -2.465 0.380", "F 0.902 0.967 -1.735", "O 2.206 1.430 1.739", "O 0.491 -1.842 0.530", "O 1.217 3.076 -0.259", "O 2.300 -0.445 -0.252", "H -1.785 0.773 0.014", "H -3.553 -1.106 -1.347", "H -2.264 0.378 -2.746", "H -1.412 -1.840 -2.308", "H 1.094 2.313 -0.893", "H 1.376 0.984 1.993", "H 1.910 2.118 1.094", "H 0.407 -2.629 -0.030", "H 2.470 0.185 0.496", "H 1.854 3.666 -0.687", "H -0.397 0.302 -0.703", "H 1.383 -1.179 0.160", "H 1.802 0.134 -0.938"], "intermediate 8": ["F 1.409 0.833 -0.821", "Si 1.045 0.128 0.670", "F 2.110 1.182 1.459", "F 0.614 -0.601 2.128", "N -0.359 1.455 0.966", "Si -0.819 2.518 -0.410", "F -1.941 -2.119 0.839", "F 2.928 -1.914 -1.728", "O 0.382 -1.789 -2.618", "O -0.205 -0.867 -0.170", "O 2.324 -1.074 0.394", "O -2.807 0.122 1.878", "H -0.061 2.037 1.758", "H -1.204 1.677 -1.557", "H -1.986 3.313 0.040", "H 0.308 3.420 -0.712", "H 1.352 -1.866 -2.468", "H -1.215 0.970 1.307", "H -0.024 -1.177 -1.099", "H 0.285 -1.113 -3.307", "H -0.982 -1.475 0.315", "H 2.657 -1.525 -0.755", "H 2.321 -1.797 1.038", "H -3.562 0.429 1.355", "H -2.572 -0.766 1.497"]}, "notes_on_the_results": {"doubts": ["The highest point of the climb is the reactants' complex, and no saddle, so the barrier is only a rough one."]}, "run_times": ["search by a learned potential (OrbMol-v2) plus a model of solvation (25 atoms): 483 s on 32 vCPUs (AMD EPYC).", "convergence of saddles, with the descents to their ends, by B3LYP-D4 in C-PCM water, in PySCF, 15 runs (25 atoms): 346 to 1,261 s each on 8 vCPUs (AMD EPYC, Intel Xeon).", "relaxation of the lowest candidates by B3LYP-D4 in C-PCM water, in PySCF, 11 runs (25 atoms): 45 to 468 s each on 8 vCPUs (AMD EPYC, Intel Xeon).", "vibrations by B3LYP-D4 in C-PCM water, in PySCF, 19 runs (25 atoms): 634 to 1,029 s each on 16 vCPUs (AMD EPYC, Intel Xeon).", "def2-TZVPD single points in PySCF, in four functionals in SMD water, and in ωB97M-V also in C-PCM and a vacuum, 28 runs (2 to 25 atoms): 11 to 1,501 s each on 4 vCPUs (AMD EPYC, Intel Xeon).", "search by a learned potential (OrbMol-v2) plus a model of solvation, 4 runs (2 to 10 atoms): 11 to 213 s each on 4 vCPUs (AMD EPYC, Intel Xeon).", "relaxation of the lowest candidates by B3LYP-D4 in C-PCM water, in PySCF, 5 runs (2 to 15 atoms): 12 to 178 s each on 4 vCPUs (AMD EPYC, Intel Xeon).", "vibrations by B3LYP-D4 in C-PCM water, in PySCF, 5 runs (2 to 15 atoms): 7 to 337 s each on 4 vCPUs (AMD EPYC).", "search by a learned potential (OrbMol-v2) plus a model of solvation (15 atoms): 422 s on 16 vCPUs (AMD EPYC)."]}